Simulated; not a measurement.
{"formula": "SrCN2", "space_group": "R-3m", "property": "the gap and the moments in HISS, a hybrid with two range separations", "method": {"name": "a middle-range hybrid, starting from the crystal as relaxed in r²SCAN", "program": "dft", "run_in": "HISS", "in_general": "HISS has exact exchange only at middle range (Lucero et al., 2012). Spin–orbit coupling and zero-point motion are left out. Allowing for those, in our tests it usually beat HSE06 in main-group semiconductors above 1.5 eV (tetrahedral ones mostly within 0.3), copper and silver halides, and wide-gap ionic crystals, though there it stays too narrow. Narrower gaps were too wide, and transition-metal oxides' by up to 3 eV. The DFT code gives the levels and the moments, and our own scripts find the band edges among them.", "caveats": ["The authors of HISS fitted its three parameters partly to the band gaps of a small set of solids, and this crystal may have been among them."]}, "notes": ["The DFT code calculated the crystal as relaxed in r²SCAN, with no atom moved, in HISS, which has exact exchange only at middle range, on PBE: at most 36%, where two electrons are 0.8 Å apart, and none where they meet or are far apart."], "structure": {"cell": {"a": 3.973, "c": 15.095}, "sites": [["Sr", "3a", 0, 0, 0], ["C", "3b", 0, 0, 0.5], ["N", "6c", 0, 0, 0.4185]], "relaxed_in": "r²SCAN", "starting_structure": "a measured one from the Crystallography Open Database"}, "values": {"band_gap_by_HISS_in_eV": 4.94, "excess_of_the_least_direct_gap_over_the_band_gap_by_HISS_in_eV": 0.96}, "notes_on_the_results": {"notes": ["Band gap (HISS): 4.94 eV, indirect, from the zone-boundary point k = (0, 0, 1.5) to Γ. The least direct gap is 5.91 eV, at a point near k = (0.02, 0, 0.67). r²SCAN's own gap is 3.55 eV, and its least direct gap is 4.50 eV. Here k is in the reciprocal axes of the conventional cell."]}, "run_times": {"this_calculation": ["HISS single point with band energies (4 atoms, 108 k-points, bands at 3 k-points): 30 s on 16 vCPUs (Intel Xeon)."]}}